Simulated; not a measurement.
{"formula": "Sr5MnS6", "space_group": "C2/m", "property": "electric field gradients and quadrupole couplings", "method": {"name": "r²SCAN+rVV10", "program": "dft", "known_error": "In our tests on 74 crystals, none a known magnet or with a U, 83 quadrupole couplings lay typically 10% from the measured ones, but small ones can be far off, and in four salts with nearly degenerate d orbitals Fe's Mössbauer splittings were mostly 1.6 to 3 times too large."}, "notes": ["The gradients are for atoms at rest. Vzz is the tensor's principal value of largest size. A coupling is the size of eQVzz/h, for the isotope's tabulated quadrupole moment Q (Stone, IAEA, INDC(NDS)-0833, 2021). A site's number counts its element's sites in the structure's order.", "The gradients are those of the magnetic state, whose order, uneven filling of the orbitals or slight distortion can give a site a gradient or an asymmetry that the structure's symmetry forbids. Where it makes a site's atoms differ, the largest is given. An NQR line leaves out the hyperfine field of that order, which would split it.", "The remaining notes are on the crystal's structure and ground state.", "Without a U, the gap in r²SCAN+rVV10 of a compound with moments on an open d shell can be several times too narrow.", "r²SCAN+rVV10 can choose the wrong magnetic order, or give one to a crystal that really has none."], "structure": {"cell": {"a": 7.214, "b": 12.503, "c": 7.204, "beta": 109.49}, "sites": [["Sr", "2a", 0, 0, 0], ["Sr", "4g", 0, 0.3324, 0], ["Sr", "4h", 0, 0.1664, 0.5], ["Mn", "2d", 0, 0.5, 0.5], ["S", "4i", 0.2661, 0, 0.7366], ["S", "8j", 0.2378, 0.3421, 0.7396]], "relaxed_in": "r²SCAN+rVV10", "starting_structure": "a calculated one from the Alexandria database"}, "values": {"sites": {"Sr1": {"Vzz_1e21_V_per_m2": 5.03, "asymmetry": 0.58, "isotope": "87Sr", "quadrupole_coupling_size_MHz": 37.1, "highest_NQR_line_MHz": 6.01}, "Sr2": {"Vzz_1e21_V_per_m2": -2.62, "asymmetry": 0.18, "isotope": "87Sr", "quadrupole_coupling_size_MHz": 19.3, "highest_NQR_line_MHz": 3.21}, "Sr3": {"Vzz_1e21_V_per_m2": 1.43, "asymmetry": 0.04, "isotope": "87Sr", "quadrupole_coupling_size_MHz": 10.6, "highest_NQR_line_MHz": 1.76}, "Mn": {"Vzz_1e21_V_per_m2": -0.58, "asymmetry": 0.23, "Vzz_axis": "towards a neighbouring S", "isotope": "55Mn", "quadrupole_coupling_size_MHz": 4.66, "highest_NQR_line_MHz": 1.38}, "S1": {"Vzz_1e21_V_per_m2": 3.84, "asymmetry": 0.23, "isotope": "33S", "quadrupole_coupling_size_MHz": 6.44, "highest_NQR_line_MHz": 3.25}, "S2": {"Vzz_1e21_V_per_m2": 3.61, "asymmetry": 0.12, "isotope": "33S", "quadrupole_coupling_size_MHz": 6.06, "highest_NQR_line_MHz": 3.04}}}, "ground_state": {"method": "r²SCAN+rVV10", "program": "dft", "energy_above_hull_meV_per_atom": 72, "magnetic_order": "antiferromagnetic"}, "notes_on_the_results": {"notes": ["By Löwdin's projections, Mn's d orbitals hold 5.26 electrons, and dxy + dx²−y² − (dxz + dyz)/2 − dz² is −0.01, with z along the axis of Vzz. These counts move charge from anions to cations, so they compare only between sites with like neighbours, and to about 0.03 electron. A positive imbalance makes Vzz more positive, but uneven p orbitals, which aren't counted, often outweigh it.", "The remaining notes are on the crystal's structure and ground state.", "The spins lie 7.2 Å or more apart and hardly couple, so they would be paramagnetic at all but the lowest temperatures."]}, "run_times": {"this_property": ["r²SCAN+rVV10 single point with electric field gradients (24 atoms, 60 k-points, spin-polarised): 30 s on 16 vCPUs (AMD EPYC).", "r²SCAN+rVV10 single point (24 atoms, 60 k-points, spin-polarised): 34 s on 16 vCPUs (AMD EPYC).", "Together these used 17 vCPU-minutes."]}}